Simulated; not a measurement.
{"film": "amorphous InGaZnO₄ of low density (4.75 g/cm³)", "defect": "none", "method": "Plane-wave PAW DFT in VASP 6.6.1, with the potentials In_d, Ga_d_GW, Zn, O and H, at 450 eV, in a periodic amorphous cell of about 72 metal atoms, made self-consistent at the one k-point (¼, ¼, ¼). Each run begins with a rough one in PBEsol, which in a charged cell gives a BRMIX warning, as it starts from neutral atoms. Every run is a single point at a structure that r²SCAN relaxed in our DFT code, in a cell that a learned potential had quenched. r²SCAN and LAK are meta-GGAs, and HSE06 is a screened hybrid. A quadrupole coupling, as NMR sees it, is C_Q = eQV_zz/h, where V_zz is the largest principal value in size of the electric field gradient at the nucleus, with the atoms at rest and no spin. η is that tensor's asymmetry, from 0 to 1, and near 1 the sign of C_Q means little. Q is 2.85783 for ²H, −25.58 for ¹⁷O, 772 for ¹¹⁵In, 107 for ⁷¹Ga and 122 for ⁶⁷Zn, in mb (Pyykkö, Mol. Phys. 116, 1328, 2018), the last good to 8%. The cores are frozen, so their polarisation is left out. Semicore r²SCAN frees the s and p shells under the metals' d shells, with their _sv_GW potentials at 520 eV. In, Ga and Zn count as bonded to O within 2.65, 2.35 and 2.5 Å, and to H within 2.45, 2.2 and 2.25, and H to O within 1.3.", "film's_making": "The film is modelled by 8 cubic, periodic and stoichiometric cells of 168 atoms, with no surface and no hydrogen of their own. A learned potential cooled each from a melt, at 10 K/ps from 1,900 to 700 K, in a swollen box that it then released, which left it less dense, with wider voids. r²SCAN relaxed the cells to zero pressure, though a cube keeps a shear stress of about 1 GPa, and aged them: it put a vacancy (neutral, and +2) or a proton at each O, or a hydride beside each metal atom, relaxed, undid that and relaxed again, and kept any form that was over 0.04 eV lower with no O–O or metal–metal bond. A wider search can still find lower ones. A sputtered or ALD film isn't made so, and its structure may differ.", "known_errors": "Against PySCF's r²SCAN with all electrons in 11 small molecules, the gradients at In, Ga and Zn were on average 10 to 12% too small with the usual potentials, and 2 to 4% with semicore ones, which free the next s and p shells. With either they were about 4% too small at O, and 3% too large at H. In four cells of amorphous InGaZnO₄, semicore potentials raised In's by 10%, Ga's by 9% and Zn's by 4%. No value here is corrected for that. In five defects' cells with the usual potentials, a cutoff of 600 eV or four k-points moved an element's in r²SCAN by under 1% on average. No larger cell was tried, and no second code has repeated a film.", "lab_check": "Against seven measured couplings of Zn, Ga and O in crystalline oxides and hydroxides, r²SCAN's median miss was 20%, which misses our bar of 15%, LAK's 20% and HSE06's 18%. r²SCAN's were 20 to 26% too small at three Ga, 43% at the one Zn, and up to 17% too large at three O. With semicore potentials, which we tried afterwards, its median miss was 18%. We found none at In or H, or in a film.", "series": "Quadrupole couplings: perfect cells of amorphous InGaZnO₄ of low density (4.75 g/cm³)", "cell": {"name": "cell 1", "atoms": "In24 Ga24 Zn24 O96", "side_Å": 13.92, "film's_density_g/cm³": 4.75}, "¹¹⁵In": {"columns": "the atom (and its neighbours), its shortest and longest bonds in Å, C_Q in MHz in r²SCAN, LAK, HSE06 and semicore r²SCAN, and η in r²SCAN", "rows": ["0 (5 O) 2.05 2.51 -137 -135 -146 -144 0.97", "1 (5 O) 2.04 2.36 257 255 271 278 0.75", "2 (6 O) 2.05 2.33 -241 -240 -250 -252 0.61", "3 (5 O) 1.97 2.47 -379 -376 -404 -400 0.82", "4 (4 O) 2.03 2.16 -360 -357 -387 -400 0.57", "5 (5 O) 2.05 2.19 331 326 347 363 0.18", "6 (6 O) 2.06 2.56 360 355 379 393 0.44", "7 (5 O) 2.08 2.20 233 229 246 253 0.83", "8 (5 O) 2.10 2.26 248 242 260 273 0.29", "9 (6 O) 2.10 2.42 189 187 197 215 0.62", "10 (5 O) 2.05 2.27 207 203 219 232 0.73", "11 (5 O) 2.03 2.30 -314 -312 -334 -334 0.84", "12 (5 O) 2.07 2.24 -143 -141 -151 -161 0.50", "13 (5 O) 2.03 2.28 232 229 243 265 0.86", "14 (5 O) 2.10 2.52 -127 -125 -134 -145 0.92", "15 (5 O) 2.06 2.23 427 420 453 468 0.02", "16 (6 O) 2.15 2.27 159 156 168 179 0.88", "17 (5 O) 2.03 2.40 318 314 336 343 0.36", "18 (5 O) 2.05 2.21 306 302 323 337 0.80", "19 (5 O) 2.05 2.26 390 381 410 443 0.48", "20 (5 O) 2.08 2.31 -182 -178 -193 -209 0.13", "21 (5 O) 2.11 2.29 -293 -288 -312 -336 0.95", "22 (5 O) 2.04 2.21 277 272 295 309 0.42", "23 (4 O) 2.00 2.08 -275 -270 -293 -306 0.71"], "mean_size_of_C_Q_MHz": {"all": {"r²SCAN": 266, "LAK": 262, "HSE06": 281, "semicore r²SCAN": 293}, "the 18 with 5 O": {"r²SCAN": 267, "LAK": 263, "HSE06": 282, "semicore r²SCAN": 294}, "the 4 with 6 O": {"r²SCAN": 237, "LAK": 235, "HSE06": 249, "semicore r²SCAN": 260}}}, "⁷¹Ga": {"columns": "the atom (and its neighbours), its shortest and longest bonds in Å, C_Q in MHz in r²SCAN, LAK, HSE06 and semicore r²SCAN, and η in r²SCAN", "rows": ["24 (4 O) 1.82 1.97 18.9 19.2 19.9 20.5 0.41", "25 (4 O) 1.84 1.85 -6.3 -6.3 -6.4 -7.8 0.55", "26 (5 O) 1.87 2.04 6.1 6.4 6.6 6.7 0.72", "27 (4 O) 1.83 1.88 -13.3 -13.4 -14.1 -15.2 0.32", "28 (4 O) 1.81 1.94 -21.7 -21.6 -22.5 -23.3 0.96", "29 (4 O) 1.81 1.88 -17.5 -17.6 -18.3 -19.1 0.81", "30 (4 O) 1.81 1.90 17.9 18.0 18.5 19.3 0.90", "31 (4 O) 1.81 1.92 17.4 17.3 18.1 19.3 0.97", "32 (4 O) 1.80 1.87 -12.1 -12.1 -12.4 13.1 1.00", "33 (4 O) 1.81 1.93 18.0 18.1 18.9 19.8 0.82", "34 (4 O) 1.81 1.94 24.8 24.8 25.6 26.9 0.57", "35 (4 O) 1.81 1.89 -15.0 -15.0 -15.7 -16.7 0.77", "36 (4 O) 1.80 1.92 -21.5 -21.5 -22.7 -23.6 0.38", "37 (4 O) 1.84 1.86 17.0 17.0 17.6 18.6 0.23", "38 (4 O) 1.78 1.86 -13.5 -13.6 -14.0 -14.5 0.90", "39 (4 O) 1.81 1.88 17.4 17.4 18.1 18.3 0.77", "40 (4 O) 1.78 1.97 27.2 27.3 28.2 29.8 0.82", "41 (4 O) 1.81 1.91 -17.9 -17.9 -18.7 -19.1 0.65", "42 (4 O) 1.81 1.90 -18.6 -18.5 -19.1 -20.0 0.85", "43 (4 O) 1.81 1.95 24.7 24.9 25.6 26.6 0.74", "44 (4 O) 1.80 1.89 15.8 15.9 16.4 16.9 0.79", "45 (4 O) 1.82 1.88 -13.4 -13.4 -13.9 -14.8 0.86", "46 (5 O) 1.85 2.00 17.2 17.2 17.6 19.2 0.33", "47 (4 O) 1.81 1.91 -21.0 -21.1 -21.9 -23.0 0.54"], "mean_size_of_C_Q_MHz": {"all": {"r²SCAN": 17.3, "LAK": 17.3, "HSE06": 18.0, "semicore r²SCAN": 18.8}, "the 22 with 4 O": {"r²SCAN": 17.8, "LAK": 17.8, "HSE06": 18.5, "semicore r²SCAN": 19.4}}}, "⁶⁷Zn": {"columns": "the atom (and its neighbours), its shortest and longest bonds in Å, C_Q in MHz in r²SCAN, LAK, HSE06 and semicore r²SCAN, and η in r²SCAN", "rows": ["48 (4 O) 1.90 2.16 27.7 28.0 28.0 28.9 0.62", "49 (4 O) 1.90 2.16 26.5 26.9 26.8 27.9 0.62", "50 (4 O) 1.93 2.00 34.7 35.5 35.2 36.2 0.25", "51 (4 O) 1.84 2.08 29.3 29.6 29.9 29.9 0.66", "52 (4 O) 1.93 2.08 22.8 23.1 23.5 23.2 0.80", "53 (4 O) 1.89 2.21 27.7 28.0 28.3 28.8 0.94", "54 (4 O) 1.89 2.12 24.1 24.5 24.7 23.7 0.66", "55 (4 O) 1.90 2.10 26.8 26.9 27.2 28.4 0.65", "56 (4 O) 1.92 2.04 23.1 23.4 23.5 23.5 0.41", "57 (4 O) 1.91 2.09 -25.5 -25.7 -26.8 -27.0 0.38", "58 (4 O) 1.89 2.15 29.3 29.8 30.0 29.3 0.89", "59 (4 O) 1.92 2.01 18.5 18.8 19.1 18.3 0.74", "60 (3 O) 1.88 1.88 54.1 55.1 54.8 55.9 0.08", "61 (3 O) 1.86 1.87 57.3 58.2 58.2 59.1 0.10", "62 (3 O) 1.86 1.97 49.9 50.7 50.6 52.1 0.45", "63 (4 O) 1.93 2.17 48.1 48.9 48.4 50.3 0.27", "64 (4 O) 1.93 2.05 -15.9 -16.1 -16.7 -16.2 0.64", "65 (4 O) 1.92 2.10 22.8 23.3 23.4 23.7 0.24", "66 (4 O) 1.89 2.05 24.0 24.5 24.5 24.4 0.52", "67 (5 O) 1.95 2.13 18.7 19.1 18.8 19.6 0.70", "68 (4 O) 1.91 2.00 -13.5 -13.7 -14.0 -14.3 0.80", "69 (4 O) 1.91 2.07 -11.9 -12.0 -12.3 -12.7 0.64", "70 (4 O) 1.89 2.09 26.1 26.5 26.4 26.4 0.58", "71 (3 O) 1.85 1.89 58.9 59.9 59.4 60.5 0.16"], "mean_size_of_C_Q_MHz": {"all": {"r²SCAN": 29.9, "LAK": 30.3, "HSE06": 30.4, "semicore r²SCAN": 30.8}, "the 4 with 3 O": {"r²SCAN": 55.1, "LAK": 56.0, "HSE06": 55.8, "semicore r²SCAN": 56.9}, "the 19 with 4 O": {"r²SCAN": 25.2, "LAK": 25.5, "HSE06": 25.7, "semicore r²SCAN": 25.9}}}, "¹⁷O": {"columns": "the atom (and its neighbours), its shortest and longest bonds in Å, C_Q in MHz in r²SCAN, LAK, HSE06 and semicore r²SCAN, and η in r²SCAN", "rows": ["72 (In2Ga) 1.85 2.14 -4.58 -4.38 -4.70 -4.57 0.65", "73 (Ga2Zn) 1.83 1.99 4.86 4.51 5.01 4.86 0.36", "74 (In2Zn) 1.90 2.11 5.36 4.77 5.61 5.36 0.56", "75 (InGa2) 1.81 2.21 5.08 4.75 5.29 5.10 0.65", "76 (Ga2Zn) 1.81 1.93 5.11 4.74 5.24 5.11 0.28", "77 (InGaZn) 1.81 2.03 3.69 3.35 3.86 3.70 0.77", "78 (InGa2) 1.86 2.05 5.95 5.55 6.13 5.94 0.34", "79 (In2GaZn) 2.03 2.21 -1.52 -1.33 -1.71 -1.51 0.84", "80 (InGaZn) 1.83 2.05 4.46 3.99 4.68 4.46 0.31", "81 (InGaZn) 1.81 2.05 -4.97 -4.58 -5.20 -4.98 0.91", "82 (In2Ga) 1.86 2.14 5.03 4.67 5.29 5.04 0.53", "83 (InZn3) 1.93 2.18 2.05 1.86 2.18 2.06 0.80", "84 (In3Ga) 1.87 2.42 4.94 4.49 5.24 4.96 0.56", "85 (InGaZn) 1.87 2.16 -4.40 -4.28 -4.54 -4.37 0.26", "86 (InZn2) 1.86 2.00 4.72 4.21 4.92 4.70 0.57", "87 (InGaZn) 1.83 2.12 -5.19 -4.81 -5.46 -5.21 0.96", "88 (Ga2Zn) 1.86 1.97 5.03 4.70 5.20 5.04 0.17", "89 (In2Ga) 1.82 2.18 4.39 4.04 4.56 4.37 0.31", "90 (InGa3) 1.92 2.51 3.50 3.36 3.57 3.50 0.44", "91 (GaZn2) 1.78 1.97 5.52 5.07 5.70 5.51 0.47", "92 (GaZn2) 1.84 2.00 5.47 4.95 5.63 5.47 0.54", "93 (InGaZn2) 1.87 2.23 3.28 3.11 3.39 3.27 0.44", "94 (In2Zn2) 1.91 2.15 1.18 1.04 1.26 1.18 0.67", "95 (GaZn2) 1.80 1.97 -5.26 -4.94 -5.45 -5.28 0.83", "96 (In2Zn) 1.93 2.27 -5.01 -4.70 -5.29 -5.01 0.82", "97 (Ga3) 1.85 1.94 4.09 3.90 4.17 4.10 0.42", "98 (In4) 2.05 2.52 -1.96 -1.85 -2.02 -1.93 0.95", "99 (GaZn2) 1.84 1.94 5.17 4.86 5.31 5.15 0.71", "100 (InGaZn2) 1.91 2.26 -3.10 -3.05 -3.15 -3.11 0.24", "101 (In2Ga) 1.84 2.14 4.44 4.08 4.66 4.43 0.29", "102 (In2GaZn) 1.92 2.29 -2.25 -2.34 -2.24 -2.23 0.36", "103 (Ga3) 1.90 1.97 5.09 4.81 5.24 5.10 0.22", "104 (In3Zn) 1.94 2.28 3.27 3.06 3.38 3.27 0.76", "105 (InZn2) 1.88 2.14 -3.29 -3.03 -3.43 -3.28 0.91", "106 (InGaZn2) 1.89 2.13 3.17 3.07 3.21 3.17 0.28", "107 (InGa2) 1.81 2.05 4.39 4.08 4.57 4.40 0.60", "108 (InGaZn) 1.88 2.09 4.59 4.32 4.69 4.58 0.31", "109 (In3) 2.04 2.13 5.56 5.07 5.87 5.55 0.84", "110 (InGa2) 1.81 2.23 3.80 3.57 3.88 3.81 0.94", "111 (In2Ga) 1.83 2.13 5.93 5.44 6.17 5.93 0.07", "112 (In3) 2.06 2.12 3.82 3.57 3.91 3.81 0.65", "113 (In2Zn) 1.92 2.06 4.93 4.42 5.19 4.92 0.27", "114 (In2GaZn) 1.99 2.30 2.72 2.61 2.86 2.73 0.71", "115 (Ga2Zn) 1.83 1.99 4.77 4.44 4.93 4.77 0.24", "116 (InGa2) 1.81 2.26 5.38 5.08 5.50 5.40 0.53", "117 (InGaZn) 1.83 2.06 5.02 4.54 5.27 5.02 0.06", "118 (InGa2) 1.85 2.10 6.05 5.57 6.29 6.05 0.33", "119 (InGaZn) 1.80 2.07 5.20 4.66 5.46 5.20 0.30", "120 (InGaZn) 1.86 2.15 -2.22 -2.21 -2.27 -2.25 0.51", "121 (InGaZn) 1.85 2.11 5.85 5.47 6.03 5.85 0.55", "122 (Ga2Zn) 1.85 1.93 4.50 4.26 4.66 4.51 0.53", "123 (InGaZn) 1.82 2.19 5.23 4.75 5.44 5.23 0.26", "124 (In2GaZn) 1.85 2.47 -3.19 -2.98 -3.37 -3.21 0.62", "125 (InZn2) 1.86 2.05 4.23 3.92 4.43 4.20 0.89", "126 (GaZn2) 1.81 1.99 4.38 4.15 4.52 4.37 0.64", "127 (InGaZn2) 1.84 2.20 4.37 4.03 4.59 4.37 0.54", "128 (Zn4) 1.88 2.06 -2.22 -2.05 -2.33 -2.22 0.23", "129 (InGaZn2) 1.90 2.17 2.18 1.99 2.32 2.19 0.72", "130 (InGaZn) 1.81 2.08 -4.25 -4.02 -4.42 -4.26 0.77", "131 (GaZn2) 1.81 1.91 5.60 5.08 5.74 5.59 0.48", "132 (InZn2) 1.86 2.12 5.87 5.49 6.07 5.88 0.11", "133 (In4) 2.08 2.56 2.13 1.77 2.35 2.14 0.59", "134 (InGaZn) 1.81 2.13 5.54 5.19 5.72 5.54 0.06", "135 (In2Ga) 1.80 2.13 4.13 3.76 4.35 4.12 0.69", "136 (InGa2) 1.84 2.42 4.88 4.47 5.12 4.90 0.59", "137 (In3) 2.06 2.10 3.86 3.52 4.06 3.84 0.88", "138 (In2GaZn) 1.89 2.40 -2.93 -2.76 -3.07 -2.91 0.81", "139 (GaZn2) 1.81 1.98 5.22 4.77 5.37 5.22 0.56", "140 (In2Zn) 1.97 2.20 5.94 5.49 6.22 5.93 0.21", "141 (GaZn3) 1.84 2.16 3.24 3.04 3.35 3.24 0.47", "142 (Ga2Zn) 1.84 2.00 -4.53 -4.37 -4.60 -4.54 0.76", "143 (In3) 2.11 2.26 3.69 3.44 3.82 3.65 0.21", "144 (In2Ga) 1.84 2.30 4.22 -3.94 4.35 4.22 0.99", "145 (InZn2) 1.92 2.04 -3.75 -3.44 -4.00 -3.74 0.76", "146 (GaZn3) 1.91 2.12 -2.38 -2.31 -2.45 -2.37 0.82", "147 (InGaZn2) 1.88 2.29 -3.41 -3.16 -3.48 -3.42 0.67", "148 (InGa2) 1.81 2.15 4.64 4.35 4.76 4.65 0.14", "149 (In2Ga) 1.81 2.21 -5.67 -5.24 -5.86 -5.66 0.91", "150 (InGa2Zn) 1.89 2.26 -1.82 -1.73 -1.89 -1.82 0.72", "151 (In2Ga) 1.82 2.31 4.77 4.35 5.00 4.75 0.15", "152 (InGa2Zn) 1.87 2.33 -3.09 -2.98 -3.20 -3.10 0.83", "153 (In3Zn) 2.07 2.27 -3.07 -2.91 -3.23 -3.04 0.95", "154 (InGaZn) 1.83 2.08 4.44 4.11 4.54 4.41 0.49", "155 (In2Zn) 1.90 2.14 4.88 4.42 5.09 4.89 0.16", "156 (In2GaZn) 1.88 2.36 4.17 3.86 4.39 4.17 0.04", "157 (InGa2) 1.83 2.12 6.23 5.87 6.42 6.24 0.06", "158 (In3) 2.12 2.19 5.14 4.61 5.46 5.13 0.68", "159 (Ga2Zn) 1.85 2.04 4.28 4.01 4.43 4.28 0.43", "160 (InGa2) 1.86 2.12 5.03 4.61 5.26 5.04 0.16", "161 (InGaZn) 1.78 2.06 4.61 4.25 4.82 4.60 0.68", "162 (In2Zn) 1.84 2.05 4.09 3.70 4.26 4.08 0.45", "163 (InGaZn) 1.85 2.19 4.64 4.47 4.75 4.63 0.31", "164 (InGaZn) 1.85 2.12 3.68 3.43 3.76 3.67 0.54", "165 (InGaZn) 1.84 2.14 4.14 3.92 4.22 4.12 0.18", "166 (InGa2) 1.86 2.15 4.43 4.06 4.67 4.43 0.65", "167 (In2Zn) 2.00 2.06 4.18 3.73 4.34 4.16 0.64"], "mean_size_of_C_Q_MHz": {"all": {"r²SCAN": 4.27, "LAK": 3.96, "HSE06": 4.43, "semicore r²SCAN": 4.26}, "the 71 with 3 metals": {"r²SCAN": 4.77, "LAK": 4.41, "HSE06": 4.95, "semicore r²SCAN": 4.76}, "the 25 with 4 metals": {"r²SCAN": 2.85, "LAK": 2.67, "HSE06": 2.97, "semicore r²SCAN": 2.84}}}, "run_times": ["r²SCAN ground state, with core levels and field gradients, in VASP (168 atoms): 685 s on 16 vCPUs (AMD EPYC).", "LAK ground state, with core levels and field gradients, in VASP (168 atoms): 886 s on 16 vCPUs (AMD EPYC).", "HSE06 ground state, with core levels and field gradients, in VASP (168 atoms): 2,347 s on 16 vCPUs (AMD EPYC).", "semicore r²SCAN ground state, with core levels and field gradients, in VASP (168 atoms): 3,940 s on 16 vCPUs (AMD EPYC)."]}